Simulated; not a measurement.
{"formula": "V3Ru", "space_group": "Immm", "property": "electric field gradients and quadrupole couplings", "method": {"name": "r²SCAN", "program": "dft", "known_error": "In our tests on 74 crystals, 83 quadrupole couplings of various elements lay typically 10% from the measured ones, and within 25% four times in five, though small ones can be far off."}, "notes": ["The gradients are for atoms at rest. Vzz is the tensor's principal value of largest size. A coupling is the size of eQVzz/h, for the isotope's tabulated quadrupole moment Q (Stone, IAEA, INDC(NDS)-0833, 2021). A site's number counts its element's sites in the structure's order."], "caution": "Some of these results are doubtful; see the notes after them.", "structure": {"cell": {"a": 2.965, "b": 4.184, "c": 8.487}, "sites": [["V", "2a", 0, 0, 0], ["V", "4j", 0.5, 0, 0.2506], ["Ru", "2c", 0.5, 0.5, 0]], "relaxed_in": "r²SCAN", "starting_structure": "a guess, made by putting other elements into another crystal's structure, and relaxing or resizing it with learned potentials"}, "values": {"sites": {"V1": {"Vzz_1e21_V_per_m2": 0.33, "asymmetry": 0.61, "Vzz_axis": "along b", "isotope": "51V", "quadrupole_coupling_size_MHz": 0.419, "highest_NQR_line_MHz": 0.086}, "V2": {"Vzz_1e21_V_per_m2": -1.14, "asymmetry": 0.26, "Vzz_axis": "along a", "isotope": "51V", "quadrupole_coupling_size_MHz": 1.44, "highest_NQR_line_MHz": 0.306}, "Ru": {"Vzz_1e21_V_per_m2": 5.02, "asymmetry": 0.22, "isotope": "101Ru", "quadrupole_coupling_size_MHz": 55.9, "highest_NQR_line_MHz": 16.6}}}, "ground_state": {"method": "r²SCAN", "program": "dft", "energy_above_hull_meV_per_atom": 0, "magnetic_order": "none"}, "notes_on_the_results": {"notes": ["By Löwdin's projections, V1's d orbitals hold 3.92 electrons, and dxy + dx²−y² − (dxz + dyz)/2 − dz² is +0.20, with z along the axis of Vzz; V2's d orbitals hold 3.98 electrons, and dxy + dx²−y² − (dxz + dyz)/2 − dz² is −0.01, with z along the axis of Vzz. These counts move charge from anions to cations, so they compare only between sites with like neighbours, and to about 0.03 electron. A positive imbalance makes Vzz more positive, but uneven p orbitals, which aren't counted, often outweigh it.", "At Ru, a coarser mesh of k-points may change the gradient by up to a quarter, or by 0.04 × 10²¹ V/m² where it is small."]}, "run_times": {"this_property": ["r²SCAN single point with electric field gradients, 2 runs (4 atoms): 14 s (8,192 k-points) and 30 s (19,773 k-points) on 16 vCPUs (AMD EPYC).", "r²SCAN single point (4 atoms, 4,096 k-points): 34 s on 4 vCPUs (Intel Xeon).", "Together these used 14 vCPU-minutes."]}}